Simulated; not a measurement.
{"formula": "HgCd2Se3", "space_group": "Cc", "property": "point defect", "of": {"defect": "interstitial H"}, "method": {"name": "DD-RSH-CAM supercell at one k-point, with the atoms held where r²SCAN+rVV10 left them after a search in PBEsol, and corrected for its size", "program": "VASP 6.6.1, with our DFT code for the band gap and the permittivities, and pydefect 0.10.1 for the correction", "known_error": "Hydrogen's levels were 0.13 eV from measured ones on average in eight semiconductors."}, "notes": ["Those differ slightly, which adds to the error of any difference between the runs, and can by itself fail a check.", "Charges from +1 to −1 were calculated, in a supercell of 48 atoms whose images lie 11.4 Å apart. There, at one mean-value k-point, away from Γ, VASP relaxed eleven defect structures with PBEsol, and then, with r²SCAN+rVV10, the best at each charge that the defect held. A relaxation stops, often at its first step in the second functional, once it is predicted to gain under 4 meV more in the first or 8 meV in the second, and that gain is counted. One that runs out of steps may have up to 50 meV left. The size correction (after Kumagai and Oba) uses a static permittivity of 12.6 to 13.7 by axis, from our DFT code's perturbation theory with r²SCAN. That functional gives this crystal a direct gap of only 0.48 eV, so the permittivity is a rough one, from a coarse k-mesh that avoids the points of high symmetry.", "Only its likeliest places were calculated, so a lower one may have been missed. Only the nearest neighbours are listed, so longer bonds may be left out.", "A shallow level's depth isn't the hybrid's own, since the model takes its mass and permittivity from the study in r²SCAN.", "The remaining notes are on the crystal's structure and ground state.", "With spin–orbit coupling a gap in r²SCAN+rVV10 is usually too narrow, so it needn't be nearer the real one than the gap without."], "caution": "The crystal's structure or ground state is in some doubt; see the notes after the results.", "structure": {"cell": {"a": 7.488, "b": 12.97, "c": 7.495, "beta": 109.52}, "sites": [["Hg", "4a", 0, 0.0839, 0], ["Cd", "4a", 0.0005, 0.25, 0.5007], ["Cd", "4a", 0.4986, 0.083, 0.5007], ["Se", "4a", 0.3732, 0.4159, 0.1234], ["Se", "4a", 0.3744, 0.2486, 0.627], ["Se", "4a", 0.3773, 0.0836, 0.127]], "relaxed_in": "r²SCAN+rVV10", "starting_structure": "a calculated one from the Alexandria database"}, "values": {"host_band_gap_eV": 1.27, "stable_charges": [1, 0], "transition_levels": [{"charges": "+1/0", "above_valence_band_eV": 1.27, "below_conduction_band_eV": 0.0, "kind": "shallow donor"}]}, "ground_state": {"method": "r²SCAN+rVV10", "program": "our DFT code", "energy_above_hull_meV_per_atom": 12, "magnetic_order": "none"}, "notes_on_the_results": {"notes": ["VASP then ran DD-RSH-CAM on three of the defect's structures and on the perfect cell, with the atoms held. Those are the states that were stable in r²SCAN or might become so, and the hybrid hasn't tested any other charge. The valence-band top is the perfect cell's highest level, moved by r²SCAN's step from its k-point to the true top, and the gap of 1.3 eV is DD-RSH-CAM's by our DFT code. These values leave out spin–orbit coupling, which narrows the ground state's gap by 0.10 eV. DD-RSH-CAM's share of exact exchange falls from 100% at short range to 12% at long range, which is the inverse of the crystal's electronic permittivity, and is half way between at 0.4 Å.", "As the Fermi level rises through the gap, the defect's charge goes from +1 to 0. (+1/0) is shallow: no deeper state of its electron was found, and a hydrogen-like model with a calculated band mass of 0.076 free-electron masses binds it by under 0.01 eV. No negative state was found to be stable in the gap.", "Counting from the valence-band top, the study from r²SCAN+rVV10's energies, in HSE06's gap of 0.9 eV, has (+1/0) shallow, under 0.01 eV from the conduction-band bottom by a hydrogen-like model.", "At a charge of +1, it has 1 Se at 1.49 Å, and one Cd atom has moved 0.7 Å away from it.", "In DD-RSH-CAM some of the charge is in a band at a charge of 0, so that state is left out.", "These further numbers aren't settled. A state at a charge of 0 isn't counted, since some of the charge is in a band. If it is counted, then by DD-RSH-CAM's own states, at +1, 0 and −1, (+1/0) lies 0.78 eV inside the conduction band. The energy of so spread an electron depends on the cell. At its one k-point, the perfect crystal's lowest empty level lies 1.11 eV above the conduction-band bottom, and the electron gains up to 0.20 eV by exchange with itself.", "The remaining notes are on the crystal's structure and ground state.", "In r²SCAN+rVV10, a gap as narrow as this crystal's is often half the real one, or less."]}, "run_times": {"this_property": ["Our DFT code, r²SCAN DFPT permittivity and Born charges with their ground state (12 atoms, 5×5×5 k-mesh, further k-points of its own for the field's response): 3.6 min on 16 vCPUs (AMD EPYC).", "Our DFT code, RPA@r²SCAN dielectric matrix at one q-point with its ground state (12 atoms, 3 k-points, 1,431 empty bands, 150 eV screening cutoff): 66 s on 16 vCPUs (AMD EPYC).", "Our DFT code, DD-RSH-CAM single point (12 atoms, 60 k-points): 4.1 min on 32 vCPUs (AMD EPYC).", "Our DFT code, r²SCAN single point, 2 runs (12 atoms): 16 s (3×3×3 k-mesh) and 46 s (5×5×5 k-mesh) on 4 vCPUs (AMD EPYC).", "Our DFT code, r²SCAN single point with band energies (12 atoms, 84 k-points, bands at 136 k-points): 34 s on 16 vCPUs (AMD EPYC).", "Our DFT code, r²SCAN single point with band energies, 2 runs (12 atoms): 28 s (63 k-points, bands at 4 k-points) and 34 s (84 k-points, bands at 5 k-points) on 4 vCPUs (AMD EPYC).", "Our DFT code, HSE06 single point (12 atoms, 60 k-points): 2.1 min on 32 vCPUs (AMD EPYC).", "Our DFT code, r²SCAN DFPT permittivity and Born charges with their ground state (12 atoms, 3×3×3 k-mesh): 4.6 min on 16 vCPUs (AMD EPYC).", "Our DFT code, r²SCAN DFPT Γ-point phonons with their ground state (12 atoms, 3×3×3 k-mesh): 34 min on 16 vCPUs (AMD EPYC).", "pydefect, finite-size charge corrections, 13 runs: 2 to 4 s each on 4 vCPUs, summing to 34 s.", "Its runs, timed or not, include those on the perfect crystal, and the semilocal search for the defect's structures."]}}